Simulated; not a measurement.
{"formula": "Y3Pt2AgIn3", "space_group": "P-62m", "property": "plasma frequency and Fermi velocity", "method": {"name": "r²SCAN", "program": "The DFT code and BoltzTraP2 26.3.1", "known_error": "In our tests on 28 metals, its plasma frequencies missed the measured ones by 13% in the median and were mostly too high, most of all in the magnets Fe and FeSn, at 1.7 and 2.6 times the measured."}, "notes": ["BoltzTraP2 interpolated the bands from 594 irreducible k-points. The sums over the Fermi surface are at 300 K, without spin–orbit coupling. The plasma frequency is Drude's, unscreened. All electrons are taken to have one mean free path λ, which isn't calculated. Correlations that make electrons heavier are left out."], "values": {"plasma_frequency_eV": 3.87, "rms_fermi_velocity_1e5_m_per_s": 5.48, "resistivity_times_mean_free_path_1e-16_ohm_m2": 19.7, "lowest_plasma_frequency_eV": 2.88, "highest_plasma_frequency_eV": 5.32, "resistivity_times_mean_free_path_along_best_axis_1e-16_ohm_m2": 11.3, "resistivity_times_mean_free_path_along_worst_axis_1e-16_ohm_m2": 31.3}, "structure": {"cell": {"a": 7.788, "c": 3.772}, "sites": [["Y", "3f", 0.4104, 0, 0], ["Pt", "2d", "1/3", "2/3", 0.5], ["Ag", "1a", 0, 0, 0], ["In", "3g", 0.7324, 0, 0.5]], "relaxed_in": "r²SCAN", "starting_structure": "a calculated one from the Open Quantum Materials Database"}, "ground_state": {"method": "r²SCAN", "program": "dft", "energy_above_hull_meV_per_atom": 0, "magnetic_order": "none"}, "notes_on_the_results": {"notes": ["The plasma frequency is 2.88 eV in the ab plane and 5.32 along c, with a root mean square of 3.87. On their own k-mesh, these sums have 0.42 states per eV and atom at the Fermi level.", "The resistivity times λ is 31.3 × 10⁻¹⁶ Ω m² in the ab plane and 11.3 along c, with a harmonic mean of 19.7."]}, "run_times": {"this_property": ["r²SCAN single point with band energies (9 atoms, 275 k-points, bands at 49 k-points): 20 s on 4 vCPUs (AMD EPYC).", "r²SCAN single point with band energies, 6 runs (9 atoms, 275 k-points): from 12 s (bands at 108 k-points) to 23 s (bands at 594 k-points) on 16 vCPUs (AMD EPYC), summing to 1.9 min.", "BoltzTraP2, band interpolation and Boltzmann transport, 4 runs (9 atoms, 6 bands): from 6 s (108 irreducible k-points) to 8 s (594 irreducible k-points) on 4 vCPUs (Intel Xeon), summing to 29 s.", "Together these used 34 vCPU-minutes."]}}